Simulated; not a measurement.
{"formula": "Mg2ZnWN4", "space_group": "I-42m", "property": "infrared spectrum", "method": {"name": "r²SCAN, from the harmonic vibrations at Γ and the Born charges", "program": "dft", "known_error": "In our tests of r²SCAN on 200 measured infrared and Raman lines of 41 crystals, half of the frequencies were within 1.6% and nine in ten within 7%, soft ones worst, but no intensity was compared with a measurement."}, "notes": ["By symmetry, the optical modes are 2A1 + 2B1, seen in Raman spectra alone; 4B2 + 6E, seen in both Raman and infrared spectra; and A2, seen in neither.", "Only a few kinds of bond are examined in naming a mode's motion, so it may also stretch others.", "The lines are at their harmonic, transverse frequencies. Stability away from Γ wasn't calculated. Intensities are areas, averaged over directions and for a mole of the formula as it's written. A relative one has the largest as 100, and is null where symmetry forbids the line. Brackets give the direction of the field that is absorbed. Only the main shares of the kinetic energy are given.", "The values leave out spin–orbit coupling.", "The remaining notes are on the crystal's structure and ground state.", "The gap in r²SCAN is typically 20 to 30% too narrow, by our tests."], "structure": {"cell": {"a": 4.647, "c": 9.357}, "sites": [["Mg", "4d", 0, 0.5, 0.25], ["Zn", "2a", 0, 0, 0], ["W", "2b", 0, 0, 0.5], ["N", "8i", 0.2319, 0.2319, 0.3842]], "relaxed_in": "r²SCAN", "starting_structure": "a calculated one from the Alexandria database"}, "values": {"infrared_active_lines": 10, "strongest_line_cm-1": 715, "its_intensity_km_per_mol": 3825, "total_intensity_km_per_mol": 7871, "highest_polar_longitudinal_frequency_cm-1": 848, "lines": [{"frequency_cm-1": 155, "symmetry": "B2 (∥ c)", "relative_intensity": 0, "raman_active": true, "kinetic_energy": "Zn 77%, W 22%"}, {"frequency_cm-1": 175, "symmetry": "E (⊥ c)", "relative_intensity": 4, "raman_active": true, "kinetic_energy": "Zn 76%"}, {"frequency_cm-1": 239, "symmetry": "E (⊥ c)", "relative_intensity": 5, "raman_active": true, "kinetic_energy": "Mg 55%, W 28%, N 16%"}, {"frequency_cm-1": 291, "symmetry": "B1", "relative_intensity": null, "raman_active": true, "kinetic_energy": "Mg 87%"}, {"frequency_cm-1": 334, "symmetry": "E (⊥ c)", "relative_intensity": 6, "raman_active": true, "kinetic_energy": "Mg 74%, N 23%"}, {"frequency_cm-1": 349, "symmetry": "B2 (∥ c)", "relative_intensity": 3, "raman_active": true, "kinetic_energy": "Mg 60%, N 19%, W 17%"}, {"frequency_cm-1": 441, "symmetry": "E (⊥ c)", "relative_intensity": 4, "raman_active": true, "kinetic_energy": "N 71%, Mg 25%"}, {"frequency_cm-1": 467, "symmetry": "B2 (∥ c)", "relative_intensity": 22, "raman_active": true, "kinetic_energy": "N 73%, Mg 26%"}, {"frequency_cm-1": 484, "symmetry": "A2", "relative_intensity": null, "raman_active": false, "kinetic_energy": "N 100%"}, {"frequency_cm-1": 509, "symmetry": "E (⊥ c)", "relative_intensity": 28, "raman_active": true, "kinetic_energy": "N 75%, Mg 24%"}, {"frequency_cm-1": 544, "symmetry": "A1", "relative_intensity": null, "raman_active": true, "kinetic_energy": "N 100%"}, {"frequency_cm-1": 581, "symmetry": "B1", "relative_intensity": null, "raman_active": true, "kinetic_energy": "N 87%"}, {"frequency_cm-1": 715, "symmetry": "E (⊥ c)", "relative_intensity": 100, "raman_active": true, "kinetic_energy": "N 91%", "motion": "stretches W–N"}, {"frequency_cm-1": 738, "symmetry": "B2 (∥ c)", "relative_intensity": 34, "raman_active": true, "kinetic_energy": "N 91%", "motion": "stretches W–N"}, {"frequency_cm-1": 903, "symmetry": "A1", "relative_intensity": null, "raman_active": true, "kinetic_energy": "N 100%", "motion": "stretches W–N"}]}, "ground_state": {"method": "r²SCAN", "program": "dft", "energy_above_hull_meV_per_atom": 32, "magnetic_order": "none"}, "notes_on_the_results": {"notes": ["The Born charges, as means over directions and each element's atoms, are 2.11 for Mg, 2.17 for Zn, 3.38 for W and −2.44 for N. A line's dipole needn't follow from the mean Born charges, since their principal values run from 1.83 to 2.67 for Mg, from 0.94 to 2.78 for Zn and from −4.21 to −1.51 for N."]}, "run_times": {"this_property": ["r²SCAN DFPT Γ-point phonons, permittivity and Born charges with their ground state (8 atoms, 128 k-points, further k-points of its own for the field's response): 10 s on 16 vCPUs (AMD EPYC)."]}}